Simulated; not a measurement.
{"formula": "Ti4Co7Ge6", "space_group": "Im-3m", "property": "Raman spectrum", "method": {"name": "harmonic modes at Γ, from force constants by displacements in r²SCAN", "program": "The DFT code, with our own scripts for the modes and their symmetries", "known_error": "In our tests on 8 metals, half of 23 measured Raman lines were met within 2.1%, but three were 13 to 15% off."}, "notes": ["Only a few kinds of bond are examined in naming a mode's motion, so it may also stretch others.", "The lines' areas aren't calculated.", "The magnetic order has less symmetry than the atoms, and the modes are averaged over its domains, so any splitting that it causes is left out.", "Scattering by magnons is left out.", "The k-points can move a metal's low modes far: in our tests a denser mesh raised one by half in one metal, and made a large imaginary one real in another.", "The remaining notes are on the crystal's structure and ground state.", "r²SCAN puts the magnetic metals Cr, Fe and Co too low in energy beside many of their compounds, so one that has been made can seem unstable, most of all where that element is among its competing phases.", "r²SCAN can give a metal moments that are too large, or that the real one lacks, and can choose the wrong order."], "caution": "Some of these results are doubtful; see the notes after them.", "values": {"lines_allowed_by_symmetry": 5, "strongest_line_cm-1": null, "strongest_line_percent_of_area": null, "strongest_line_efficiency_1e-9_per_cm_per_sr": null, "total_efficiency_1e-9_per_cm_per_sr": null, "lines": [{"frequency_cm-1": 171, "symmetry": "T2g", "kinetic_energy_and_motion": "Ge 52%, Co 48%"}, {"frequency_cm-1": 196, "symmetry": "Eg", "kinetic_energy_and_motion": "Ge 76%, Co 24%"}, {"frequency_cm-1": 258, "symmetry": "A1g", "kinetic_energy_and_motion": "Ge 100%; stretches Co–Ge"}, {"frequency_cm-1": 262, "symmetry": "T2g", "kinetic_energy_and_motion": "Co 52%, Ge 48%; stretches Co–Ge"}, {"frequency_cm-1": 333, "symmetry": "Eg", "kinetic_energy_and_motion": "Co 76%, Ge 24%; stretches Co–Ge"}], "optical_modes_by_where_symmetry_allows_them": {"Raman": "A1g + 2Eg + 2T2g", "infrared": "6T1u", "neither Raman nor infrared": "A2g + A2u + Eu + 2T1g + 3T2u"}}, "structure": {"cell": {"a": 7.613}, "sites": [["Ti", "8c", 0.25, 0.25, 0.25], ["Co", "2a", 0, 0, 0], ["Co", "12d", 0.25, 0, 0.5], ["Ge", "12e", 0.3117, 0, 0]], "relaxed_in": "r²SCAN", "starting_structure": "a calculated one from the Materials Project"}, "ground_state": {"method": "r²SCAN", "program": "dft", "energy_above_hull_meV_per_atom": 30, "magnetic_order": "ferrimagnetic"}, "notes_on_the_results": {"notes": ["In r²SCAN the crystal has no gap, so any laser would be in resonance.", "A separate calculation of its harmonic spectrum, by frozen waves, found no imaginary mode at its own wavevectors.", "The remaining notes are on the crystal's structure and ground state.", "In its magnetic order, a distortion strains the crystal by up to 0.3% and shifts atoms by up to 0.02 Å, which is averaged out in the structure that is given."]}, "run_times": {"this_property": ["r²SCAN finite-difference Γ-point phonons with their ground state (17 atoms, 500 k-points, spin-polarised): 2.7 h on 16 vCPUs (AMD EPYC)."]}}